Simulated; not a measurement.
{"formula": "FeCmTeO6", "space_group": "P-31c", "property": "magnetic ground state among collinear orders", "method": {"name": "r²SCAN+U (U = 2.5 eV on Fe)", "program": "dft", "known_error": "On oxides and halides with a U in our tests, it told rightly whether a magnet has a net moment or is an antiferromagnet in 158 of 184, missed measured ordered moments by 0.3 μB on average, and gave an order to 10 of 11 that really have none."}, "notes": ["The moments are spins alone, and a site's is that within a sphere whose radius is about 0.4 of its atom's shortest bond.", "The values with spin–orbit coupling rest on a further run, with no atom moved and the spins started along c. All the others leave it out.", "Nearly all the compounds of Cm from which the hull is built are copies of like elements' compounds, so a missing competing phase is likelier than usual.", "In our tests on oxides, the gap in r²SCAN with a U missed measured ones by 0.5 eV on average, and was about as often too wide as too narrow.", "With spin–orbit coupling a gap in r²SCAN+U is usually too narrow, so it needn't be nearer the real one than the gap without."], "caution": "Some of these results are doubtful; see the notes after them.", "values": {"magnetic_order": "ferrimagnetic", "kind_of_order_is_decided_in_this_method": true, "net_moment_μB_per_formula_unit": 2.0, "magnetisation_T": 0.2, "site_moments_μB": {"Fe": -4.01, "Cm": 6.45, "O": -0.1}, "with_spin_orbit": {"sizes_of_spin_moments_μB": {"Fe": 4.01, "Cm": 6.27}, "net_spin_moment_μB_per_formula_unit": 1.84}, "without_it_on_the_same_k_points": {"sizes_of_spin_moments_μB": {"Fe": 4.01, "Cm": 6.45}, "net_spin_moment_μB_per_formula_unit": 2.0}, "list_of_orders": [{"order": "the ground state's order (spins opposed in all of the Cm–Fe pairs at 3.92 Å, none of the Cm–Cm pairs at 5.03 Å and none of the Fe–Fe pairs at 5.20 Å)", "energy_meV_per_magnetic_atom": -21}, {"order": "spins opposed in 2/3 of the Cm–Fe pairs at 3.92 Å, none of the Cm–Cm pairs at 5.03 Å and 2/3 of the Fe–Fe pairs at 5.20 Å", "energy_meV_per_magnetic_atom": -14.4}, {"order": "spins opposed in half of the Cm–Fe pairs at 3.92 Å, all of the Cm–Cm pairs at 5.03 Å and 2/3 of the Fe–Fe pairs at 5.20 Å", "energy_meV_per_magnetic_atom": -12.1}, {"order": "parallel spins", "energy_meV_per_magnetic_atom": 0}]}, "structure": {"cell": {"a": 5.2, "c": 10.047}, "sites": [["Fe", "2c", "1/3", "2/3", 0.25], ["Cm", "2b", 0, 0, 0], ["Te", "2d", "2/3", "1/3", 0.25], ["O", "12i", 0.0144, 0.3741, 0.6422]], "relaxed_in": "r²SCAN+U (U = 2.5 eV on Fe)", "starting_structure": "a guess, made by putting other elements into another crystal's structure, with its cell estimated from like compounds, by learned potentials and a fit to DFT's volumes"}, "ground_state": {"method": "r²SCAN+U", "program": "dft", "energy_above_hull_meV_per_atom": 0}, "notes_on_the_results": {"notes": ["By their coarse meshes of k-points, the list's energies can be several meV off.", "Spins are opposed in all of the Cm–Fe pairs at 3.91 Å and in none of the Cm–Cm pairs at 5.02 Å.", "This is the lowest state found from eight collinear starts. The list's distances and energies, per Fe or Cm atom, are from rougher runs with fewer k-points, on the structure relaxed from parallel spins. With the two compared states relaxed and with the full k-points, this state lies 22 meV per Fe or Cm atom below parallel spins. The list leaves out further states, from −11.5 up."]}}